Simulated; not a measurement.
{"formula": "BeCr2O4", "space_group": "Pnma", "property": "effective masses", "method": {"name": "r²SCAN+U without spin–orbit coupling or phonons, as the bare bands' conductivity masses, averaged over each edge's carriers at 300 K", "program": "The DFT code and BoltzTraP2 26.3.1"}, "notes": ["A carrier's mass is the harmonic mean over directions.", "The distance to the next band is the least at one k-point, among the states within 0.1 eV of the edge.", "The moments are held in their order, which a real crystal may have lost at 300 K. Another order, even of nearly the same energy, can halve or double a heavy mass.", "Values are capped at 50 mₑ. A heavier mass is only rough, and the interpolation's noise can make it far too light.", "These masses can depend strongly on the U, and with the same U two codes differed by a quarter in one of our tests. Real carriers in such a crystal may hop as small polarons, which are left out.", "Coordinates of k are in the reciprocal axes of the conventional cell.", "The remaining notes are on the crystal's structure and ground state.", "In our tests on oxides, the gap in r²SCAN with a U missed measured ones by 0.5 eV on average, and was about as often too wide as too narrow.", "r²SCAN+U can choose the wrong magnetic order, or give one to a crystal that really has none."], "caution": "Some of these results are doubtful; see the notes after them.", "values": {"electron_mass_mₑ": 3.8, "electron_masses_by_direction_mₑ": {"along c": 2.1, "along b": 3.3, "along a": "over 50"}, "electron_density_of_states_mass_mₑ": 4.8, "effective_density_of_conduction_states_at_300_K_per_cm3": 2.7e+20, "conduction_bottom_at": "Γ", "distance_to_the_next_conduction_band_of_its_spin_eV": 0.26, "hole_mass_mₑ": 12, "hole_masses_by_direction_mₑ": {"along b": 6.7, "along c": 14, "along a": 44}, "hole_density_of_states_mass_mₑ": 21, "effective_density_of_valence_states_at_300_K_per_cm3": 2.5e+21, "valence_top_at": "near k = (0, 0.49, 0.2)", "distance_to_the_next_valence_band_of_its_spin_eV": 0.0}, "structure": {"cell": {"a": 9.821, "b": 5.668, "c": 4.559}, "sites": [["Be", "4c", 0.0927, 0.25, 0.4303], ["Cr", "4a", 0, 0, 0], ["Cr", "4c", 0.2689, 0.25, 0.9968], ["O", "4c", 0.0928, 0.25, 0.7751], ["O", "4c", 0.4392, 0.25, 0.2278], ["O", "8d", 0.1631, 0.0231, 0.2593]], "relaxed_in": "r²SCAN+U (U = 1 eV on Cr)", "starting_structure": "a calculated one from the Materials Project"}, "ground_state": {"method": "r²SCAN+U", "program": "dft", "energy_above_hull_meV_per_atom": 0, "magnetic_order": "antiferromagnetic"}, "notes_on_the_results": {"notes": ["Electrons, whose edge lies at Γ: 2.06 mₑ along c, 3.27 along b and 170 along a, with a harmonic mean of 3.77. Their density-of-states mass, with all bands and valleys, is 4.83 mₑ. At the edge's own wavevector, the next band of its spin lies 0.33 eV higher. Among the states within 0.1 eV of the edge, that vertical distance falls to about 0.26 eV.", "The valence band comes within 0.02 eV of its top at Γ too.", "HSE06 puts a band edge in another valley, so the masses may differ from these."], "on_the_method": {"known_error": "We have no test on magnets or on bands as narrow as its electrons' and holes', whose masses depend strongly on the functional and the U, and whose real carriers often hop as small polarons."}}, "run_times": {"this_property": ["r²SCAN+U single point with band energies, 6 runs (28 atoms, 150 k-points, spin-polarised): from 34 s (bands at 1 k-point) to 2.3 min (bands at 320 k-points) on 16 vCPUs (AMD EPYC), summing to 9.2 min.", "BoltzTraP2, band interpolation and Boltzmann transport (28 atoms, 20 bands, 557 irreducible k-points): 11 s on 4 vCPUs (AMD EPYC).", "Together these used 2.5 vCPU-hours."]}}